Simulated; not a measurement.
{"formula": "CsLiY2O4", "space_group": "Cmcm", "property": "refractive index and optical absorption", "method": {"name": "r²SCAN by independent particles, moved to HSE06's gap, without excitons, local fields, phonons or spin–orbit coupling", "program": "dft", "known_error": "In our tests on 54 crystals with direct gaps over 1.2 eV, it missed the refractive index measured below the gap by 3% on average, while Abbe numbers were about a quarter too high, and absorption near the edge was often only half the measured."}, "notes": ["Coordinates of k are in the reciprocal axes of the conventional cell.", "The remaining notes are on the crystal's structure and ground state.", "The gap in r²SCAN is typically 20 to 30% too narrow, by our tests."], "structure": {"cell": {"a": 3.497, "b": 11.867, "c": 11.723}, "sites": [["Cs", "4c", 0, 0.0986, 0.25], ["Li", "4c", 0, 0.8164, 0.25], ["Y", "8f", 0, 0.3641, 0.0582], ["O", "4a", 0, 0, 0], ["O", "4c", 0, 0.3901, 0.25], ["O", "8f", 0, 0.2469, 0.5963]], "relaxed_in": "r²SCAN", "starting_structure": "a calculated one from the Alexandria database"}, "values": {"refractive_index_at_long_wavelengths": 1.89, "electronic_permittivity": 3.55, "refractive_index_at_589_nm": 1.92, "refractive_index_at_589_nm_by_polarisation": {"along a": 1.93, "along b": 1.9, "along c": 1.91}, "birefringence_at_long_wavelengths": 0.03, "birefringence_at_589_nm": 0.033, "abbe_number": 42, "onset_of_direct_absorption_at_1_per_μm_eV": 5.48, "onset_above_band_gap_eV": 0.38, "onset_of_direct_absorption_at_10_per_μm_eV": 5.94, "direct_absorption_at_589_nm_per_μm": 0, "efficiency_of_an_ideal_solar_cell_0.5_μm_thick_by_direct_absorption_percent": 0.0}, "ground_state": {"method": "r²SCAN", "program": "dft", "energy_above_hull_meV_per_atom": 0, "magnetic_order": "none"}, "notes_on_the_results": {"notes": ["Every transition is moved up by 0.98 eV, which makes the least direct gap 5.14 eV, as in HSE06. The band gap in HSE06 is 5.10 eV, and without phonons nothing is absorbed between the two.", "The transition across r²SCAN's least direct gap, at the zone-boundary point k = (0, 1, 0), is forbidden or nearly so: its Kane energy 2|p|²/m is under 0.01 eV. The first transition at that point whose mean Kane energy is 1 eV or more lies 1.17 eV higher.", "Direct absorption that is under 1 per μm, but can still matter in a thick piece, begins at the least direct gap of 5.14 eV.", "Some polarisation reaches 1 per μm at 5.45 eV, and at 5.63 eV all of them do, a spread of 0.17 eV. By axis, it is first reached at 5.63 eV along a, 5.45 eV along b and 5.47 eV along c.", "Up to 12 eV, the mean ε₂, smoothed by 0.1 eV, has peaks of 4.7 at 9.9 eV and 5.1 at 11.0 eV.", "The onsets share the error of HSE06's gap. In our tests on crystals other than halides to which it gave 4 to 6 eV, HSE06 missed 14 measured band gaps by 0.4 eV on average, nearly always too narrow, and 28 edges of absorption by as much, either way."]}, "run_times": {"this_property": ["HSE06 single point with band energies (16 atoms, 24 k-points, bands at 8 k-points): 28 s on 16 vCPUs (Intel Xeon).", "r²SCAN single point with independent-particle optics (16 atoms, 80 k-points, 40-point k-mesh for the optics, 129 bands, k·p interpolation between the k-points): 2.1 min on 4 vCPUs (Intel Xeon).", "r²SCAN single point with independent-particle optics (16 atoms, 80 k-points, 1 k-point for the optics, 49 empty bands): 30 s on 4 vCPUs (Intel Xeon).", "Together these used 18 vCPU-minutes."]}}